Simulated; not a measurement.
{"formula": "Mg2ZrPt3", "space_group": "P-3m1", "property": "Bader charges", "method": {"name": "r²SCAN, with Bader's analysis of the density", "program": "our DFT code", "known_error": "In our tests on over 100 crystals, our DFT code's and VASP's mean charges of an element differed by 0.01 e in the median, and by about 0.3 e at most, in perchlorates, where our DFT code's match a calculation with all the electrons."}, "notes": ["Sites are numbered by element in the order of the structure's list, and are given only where an element's atoms differ by 0.05 e or more.", "A Bader charge is not an oxidation state: in a salt it's usually smaller, and in an alloy it also counts how the atoms share the space.", "Our own script averages the atoms' charges, and gives any maximum of the density on a bond between two like atoms of a non-metal or metalloid to those atoms.", "Electrons between the atoms, as in an electride, count as an atom's unless the density has a maximum there.", "The values leave out spin–orbit coupling."], "structure": {"cell": {"a": 4.579, "c": 11.122}, "sites": [["Mg", "1a", 0, 0, 0], ["Mg", "1b", 0, 0, 0.5], ["Mg", "2d", "1/3", "2/3", 0.1579], ["Zr", "2d", "1/3", "2/3", 0.6694], ["Pt", "2c", 0, 0, 0.2489], ["Pt", "2d", "1/3", "2/3", 0.4121], ["Pt", "2d", "1/3", "2/3", 0.9137]], "relaxed_in": "r²SCAN", "starting_structure": "a calculated one from the Alexandria database"}, "values": {"mean_charges_e": {"Mg": 1.62, "Zr": 1.87, "Pt": -1.71}, "charges_of_unlike_sites_e": {"Pt1": -1.65, "Pt2": -1.71, "Pt3": -1.76}, "mean_basin_volumes_Å3": {"Mg": 5.3, "Zr": 12.3, "Pt": 26.0}}, "ground_state": {"method": "r²SCAN", "program": "our DFT code", "energy_above_hull_meV_per_atom": 36, "magnetic_order": "none"}, "run_times": {"this_property": ["Our DFT code, r²SCAN single point with Bader charges (12 atoms, 605 k-points): 29 s on 4 vCPUs (AMD EPYC)."]}}